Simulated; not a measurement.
{"formula": "K(NH3)2NH2", "space_group": "C222_1", "property": "dielectric response", "method": {"name": "r²SCAN perturbation theory for the field, and r²SCAN+rVV10 finite displacements for the vibrations, at 0 K", "program": "dft"}, "notes": ["Harmonic stretches of bonds to H lie several per cent above the real ones.", "Any group that turns in the real crystal, and would add to the static permittivity, is held here in one orientation.", "The indices and the reflectance, at normal incidence, hold well below the gap and above the vibrations, and the polarisability is by Clausius and Mossotti's relation. A single permittivity is a mean over directions, and the single index and the reflectance follow from the mean electronic permittivity. The principal indices are listed lowest first, and the birefringence is their spread.", "Tensors have x along a and y in the plane of a and b, and a Born tensor is that of the atom at its site's listed position, with a row for each direction of the field. An element's sites are numbered in the structure's order.", "The listed frequencies are harmonic, at Γ and transverse, with each degenerate set given once. Stability away from Γ wasn't calculated.", "The static permittivity is for a cell that keeps its shape, so it leaves out any part from a piezoelectric strain.", "The remaining notes are on the crystal's structure and ground state.", "The gap in r²SCAN+rVV10 is typically 20 to 30% too narrow, by our tests."], "values": {"static_permittivity": 5.99, "electronic_permittivity": 2.49, "ionic_permittivity": 3.5, "refractive_index": 1.58, "principal_refractive_indices": [1.531, 1.549, 1.652], "birefringence": 0.121, "reflectance_below_the_gap": 0.05, "electronic_polarisability_Å3_per_formula_unit": 8.44, "static_permittivity_tensor": [[3.63, 0, 0], [0, 9.32, 0], [0, 0, 5.02]], "electronic_permittivity_tensor": [[2.4, 0, 0], [0, 2.73, 0], [0, 0, 2.34]], "born_charges_e": [{"site": "K", "mean": 1.13, "tensor": [[1.18, 0, 0.08], [0, 1.06, 0], [0.09, 0, 1.14]]}, {"site": "N1", "mean": -1.28, "tensor": [[-0.92, 0, 0], [0, -1.89, 0.01], [0, 0.04, -1.03]]}, {"site": "N2", "mean": -0.94, "tensor": [[-0.77, 0.09, 0.13], [0.1, -1.28, -0.18], [0.11, -0.1, -0.78]]}, {"site": "H1", "mean": 0.05, "tensor": [[-0.06, -0.02, -0.2], [-0.01, 0.26, -0.02], [-0.22, -0.02, -0.03]]}, {"site": "H2", "mean": 0.25, "tensor": [[0.23, -0.12, -0.02], [-0.09, 0.31, 0.08], [0.03, 0.08, 0.21]]}, {"site": "H3", "mean": 0.42, "tensor": [[0.24, -0.13, -0.1], [-0.16, 0.82, 0.21], [-0.1, 0.15, 0.21]]}, {"site": "H4", "mean": 0.29, "tensor": [[0.23, 0.01, -0.04], [0.02, 0.32, 0.17], [0.02, 0.17, 0.33]]}], "infrared_active_frequencies_cm-1": [91, 99, 105, 118, 121, 143, 155, 157, 161, 181, 182, 201, 206, 207, 217, 218, 238, 246, 251, 352, 367, 403, 411, 425, 496, 499, 557, 634, 657, 674, 1171, 1183, 1223, 1552, 1651, 1653, 1656, 1680, 1684, 1685, 3172, 3176, 3194, 3377, 3403, 3409, 3412, 3455, 3462, 3465, 3466, 3474], "permittivity_that_each_adds": [0.44, 0.04, 0.07, 0.25, 0.09, 0.89, 0.0, 0.02, 0.01, 0.02, 0.46, 0.08, 0.01, 0.19, 0.0, 0.03, 0.01, 0.19, 0.06, 0.17, 0.06, 0.14, 0.02, 0.02, 0.0, 0.01, 0.05, 0.04, 0.01, 0.03, 0.01, 0.02, 0.01, 0.0, 0.0, 0.0, 0.0, 0.0, 0.0, 0.0, 0.02, 0.0, 0.0, 0.0, 0.0, 0.01, 0.0, 0.0, 0.0, 0.0, 0.0, 0.0], "other_optical_frequencies_cm-1": [75, 109, 140, 190, 219, 350, 481, 524, 706, 1176, 1522, 1666, 1691, 3204, 3378, 3404, 3465], "highest_polar_longitudinal_frequency_cm-1": 3475}, "structure": {"cell": {"a": 6.699, "b": 9.759, "c": 6.514}, "sites": [["K", "4b", 0, 0.0619, 0.25], ["N", "4a", 0.6783, 0, 0], ["N", "8c", 0.2307, 0.1799, 0.912], ["H", "8c", 0.0818, 0.4968, 0.8783], ["H", "8c", 0.1314, 0.3426, 0.4695], ["H", "8c", 0.2072, 0.2829, 0.9378], ["H", "8c", 0.2438, 0.1649, 0.7574]], "relaxed_in": "r²SCAN+rVV10", "starting_structure": "a calculated one from the Materials Project"}, "ground_state": {"method": "r²SCAN+rVV10", "program": "dft", "energy_above_hull_meV_per_atom": 0, "magnetic_order": "none"}, "notes_on_the_results": {"notes": ["Of the 3.50 that the ions add to the mean permittivity, 0.89 comes from the vibration at 143 cm⁻¹ (kinetic energy 76% N and 17% H), 0.46 from that at 182 cm⁻¹ (83% N and 16% H) and 0.44 from that at 91 cm⁻¹ (55% N, 31% K and 14% H). The polar vibrations' mean frequency, weighted by what each adds and taken over inverse squares, is 147 cm⁻¹.", "The lowest optical vibration's kinetic energy is 48% N, 41% K and 11% H, and the highest one's 92% H."], "on_the_method": {"known_error": "In our tests against measurements, in r²SCAN, electronic permittivities of main-group and closed-shell compounds were typically 4% too high (65 crystals), and static ones under 20 were 4% off (85, mostly measured at room temperature), but no tested crystal was molecular or hydrogen-bonded."}}, "run_times": {"this_property": ["r²SCAN+rVV10 finite-difference Γ-point phonons with their ground state (24 atoms, 48 k-points): 95 s on 16 vCPUs (AMD EPYC).", "r²SCAN DFPT permittivity and Born charges with their ground state (24 atoms, 48 k-points, further k-points of its own for the field's response): 12 s on 16 vCPUs (AMD EPYC).", "Together these used 29 vCPU-minutes."]}}